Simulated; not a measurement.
{"material": "NiSi on AlGaSb₂(110)", "family": "semiconductors under one contact", "design": {"semiconductor": "AlGaSb2", "face": "(110)", "contact": "NiSi"}, "name": "NiSi on AlGaSb₂(110)", "semiconductor": "AlGaSb2", "semiconductor_face": "(110)", "contact": "NiSi", "contact_structure": "MnP type", "contact_space_group": "Pnma", "spin": "none, so any magnetic order is left out", "terminating_element": null, "segregated_element": null, "method": "Periodic cells of alternating semiconductor and contact, each with two interfaces and its own orientation of the contact, which takes the strain. The learned potential PET-MAD chose each cell's endings and arrangement. Our DFT code then relaxed all but the semiconductor's middle in r²SCAN (PAW, 480 eV). A barrier joins r²SCAN's Fermi level to the bulk's HSE06 band edges through the electrostatic potential in that middle, with spin–orbit coupling in the valence edge. It and the interface energy are means of the cell's two interfaces. The interface energy is against the bulk semiconductor and the strained contact, whose strain energy is the learned potential's, at the chemical potentials given, which are in the middle of any range that is left free, and against the pure element for any added atoms. That with no reservoir has each cell at the potentials that favour it least, of those that the two crystals allow with the difference between the two mixed elements held as given. A relaxation has settled once its forces are under 0.12 eV/Å and the next step promises under 0.03 eV, or once they are under 0.35 eV/Å and two steps have gained under 0.03 eV.", "check_against_measurements": {"summary": "The calculated electron barriers were compared with 84 published values, for cleanly laid metals and a few silicides on 16 semiconductors, and their difference between two semiconductors under one contact was 0.42 eV off (root mean square), or 0.38 eV without two partly finished cases. Diamond, SiC, GaN and ZnO were then set aside, as their barriers had been 0.6 to 1.2 eV off in separate checks of changing the contact, and on the other eleven it was 0.30 eV off, against 0.58 eV for predicting none, with barriers that were 0.16 eV too low on average, and nearly 0.4 eV on ZnS, ZnTe and CdTe. The difference between two contacts on one III–V crystal was worse than predicting none, and so was that between two nitrides or other such compounds on Si or Ge. On Ge, counting a later comparison, six of the seven contacts that were calculated under 0.35 eV measure 0.49 to 0.60. The ordered alloys, InAs, GaSb, AlSb, AlP, BP, BAs, BeTe, CdSe, the polar faces of CdS, compound contacts on any of these but Si and Ge, hole barriers, interface energies and the effect of changing the face are unchecked.", "properties": {"electron barrier": {"bar": "missed, with an error in a change of 0.42 eV, against a bar of 0.40 and 1.50 for predicting no change, once two partly finished cases are counted", "least_change_taken_as_resolved": "0.45 eV"}}, "failed": {"a barrier's change between two contacts on one III–V crystal": "an error in a change of 0.22 eV, against a bar of 0.40 and 0.17 for predicting no change", "a barrier's change between two nitrides or other such compounds on Si or Ge": "an error in a change of 0.36 eV, against a bar of 0.40 and 0.26 for predicting no change"}}, "notes": ["every interface is clean and at 0 K; the search lets the outer 3 to 4 Å of each crystal mix, which for a reactive metal can take up most or all of the contact, as that may be only 11 Å thick", "the search is short and can miss the lowest arrangement, and the barriers have no image lowering or band bending", "the k-mesh is shifted to leave out the zone's centre, so states at a band's very edge aren't sampled; a negative barrier means that the Fermi level lies in the band, and its size is rough", "VASP supplied the band edges' small steps from the k-mesh to the true extrema, and the spin–orbit shift", "the two mixed elements' chemical potentials differ as the energies of formation of AlSb and GaSb do, or as nearly as the contact allows", "AlGaSb₂ is an ordered crystal, which stands for the alloy with equal parts", "a parent compound's calculated gap is 0.2 to 0.4 eV too narrow, so this crystal's is probably narrower than the real alloy's"], "electron_barrier_eV": 0.4, "hole_barrier_eV": 0.45, "hse06_band_gap_eV": 0.85, "interface_energy_J_per_m2": 0.94, "interface_energy_with_no_reservoir_J_per_m2": 1.28, "values_are": "means over the cells", "cells_without_a_result": 0, "barrier_standard_error_eV": 0.1, "barrier_standard_error_is": "from the 0.14 eV by which such a contact's cells usually scatter", "chemical_potentials_against_the_elements_eV": {"Al": -0.3, "Ga": -0.23, "Sb": -0.23, "Ni": -0.48, "Si": -0.48}, "cells": [{"contact_face": "(001)", "contact_strains_percent": [6.2, -1.6], "area_angstrom2": 53.6, "formula": "Al14Ga13Ni37Sb26Si30", "electron_barrier_eV": 0.43, "hole_barrier_eV": 0.42, "interface_energy_J_per_m2": 0.91, "k_mesh": [4, 4, 1], "largest_force_eV_per_angstrom": 0.059, "relaxation_settled": true, "thickest_mixed_layer_angstrom": 0.6, "contact_atoms": 67, "contact_atoms_over_3.6_angstrom_from_the_semiconductors": 38, "structure_from_the_learned_potential": {"lattice_angstrom": [[0.0, 6.152, 0.0], [-8.716, 0.0, 0.0], [-2.728, 0.962, 42.682]], "species": ["Ni", "Ni", "Ni", "Si", "Si", "Si", "Si", "Si", "Si", "Ni", "Ni", "Ni", "Ni", "Ni", "Ni", "Al", "Sb", "Sb", "Al", "Ga", "Sb", "Ga", "Ga", "Sb", "Al", "Sb", "Sb", "Al", "Sb", "Ga", "Ga", "Sb", "Sb", "Al", "Sb", "Al", "Ga", "Sb", "Ga", "Sb", "Sb", "Al", "Sb", "Al", "Ga", "Sb", "Ga", "Sb", "Sb", "Al", "Sb", "Al", "Ga", "Sb", "Ga", "Sb", "Sb", "Al", "Sb", "Al", "Ga", "Ga", "Sb", "Sb", "Sb", "Ni", "Sb", "Al", "Al", "Ni", "Ni", "Ni", "Ni", "Ni", "Ni", "Si", "Si", "Si", "Si", "Si", "Si", "Ni", "Ni", "Ni", "Ni", "Ni", "Ni", "Si", "Si", "Si", "Si", "Si", "Si", "Ni", "Ni", "Ni", "Ni", "Ni", "Ni", "Si", "Si", "Si", "Si", "Si", "Si", "Ni", "Ni", "Ni", "Ni", "Ni", "Ni", "Si", "Si", "Si", "Si", "Si", "Si", "Ni", "Ni", "Ni"], "cartesian_positions_angstrom": [[-4.722, 5.878, -18.282], [-7.603, 3.845, -18.242], [-1.751, 1.806, -18.209], [-4.127, 2.037, -17.771], [-7.048, 6.081, -17.706], [-1.201, 4.065, -17.656], [-6.59, 2.444, -16.802], [-3.822, 4.538, -16.719], [-0.838, 0.503, -16.51], [-3.134, 0.614, -16.358], [-6.186, 4.646, -16.113], [-0.11, 2.801, -16.068], [-7.476, 0.713, -15.605], [-1.888, 4.682, -15.563], [-4.575, 2.749, -15.57], [-2.154, 2.295, -14.899], [-5.085, 0.399, -14.796], [-8.462, 4.913, -14.286], [-6.739, 2.799, -14.272], [-3.729, 4.232, -13.814], [-2.121, 1.561, -12.18], [-4.26, 6.121, -12.028], [-8.668, 0.048, -11.89], [-6.501, 1.589, -11.851], [-2.188, 3.051, -9.924], [-4.338, 4.627, -9.803], [-0.024, 4.601, -9.784], [-6.53, 3.129, -9.708], [-2.178, 1.574, -7.676], [-4.328, 6.162, -7.621], [-0.026, 6.163, -7.618], [-6.532, 1.516, -7.602], [-4.358, 4.62, -5.448], [-6.537, 3.076, -5.448], [0.0, 4.62, -5.448], [-2.179, 3.076, -5.448], [-4.358, 0.0, -3.269], [-6.537, 1.532, -3.269], [0.0, 0.0, -3.269], [-2.179, 1.532, -3.269], [-4.358, 4.62, -1.09], [-6.537, 3.076, -1.09], [0.0, 4.62, -1.09], [-2.179, 3.076, -1.09], [-4.358, 0.0, 1.09], [-6.537, 1.532, 1.09], [0.0, 0.0, 1.09], [-2.179, 1.532, 1.09], [-4.358, 4.62, 3.269], [-6.537, 3.076, 3.269], [0.0, 4.62, 3.269], [-2.179, 3.076, 3.269], [-4.358, 0.0, 5.448], [-6.537, 1.532, 5.448], [0.0, 0.0, 5.448], [-2.179, 1.532, 5.448], [-4.326, 4.593, 7.573], [-6.534, 3.104, 7.599], [-0.034, 4.573, 7.608], [-2.183, 2.985, 7.724], [-4.393, 0.151, 9.593], [-0.014, 6.141, 9.723], [-6.628, 1.621, 9.826], [-2.153, 1.533, 10.06], [-4.604, 4.164, 11.303], [-6.633, 2.822, 11.994], [-8.318, 4.93, 12.068], [-2.425, 2.966, 12.506], [-5.41, 0.862, 12.573], [-3.036, 0.69, 13.084], [-0.139, 2.729, 13.184], [-6.0, 4.833, 13.255], [-4.53, 2.804, 13.709], [-7.502, 0.67, 13.76], [-1.561, 4.846, 13.769], [-1.055, 0.93, 14.18], [-3.906, 5.056, 14.186], [-6.855, 2.906, 14.28], [-3.561, 1.417, 15.2], [-0.665, 3.445, 15.292], [-6.485, 5.522, 15.34], [-3.004, 3.69, 15.754], [-5.882, 1.615, 15.814], [-0.109, 5.732, 15.802], [-1.572, 1.624, 16.414], [-7.362, 3.662, 16.444], [-4.428, 5.76, 16.427], [-7.918, 1.367, 16.912], [-4.991, 3.452, 16.911], [-2.102, 5.482, 16.911], [-2.521, 3.001, 17.953], [-8.334, 5.046, 17.977], [-5.41, 0.951, 17.995], [-0.162, 2.74, 18.445], [-5.972, 4.805, 18.449], [-3.064, 0.704, 18.451], [-7.422, 0.692, 19.121], [-4.511, 2.763, 19.118], [-1.619, 4.787, 19.11], [-1.072, 0.945, 19.581], [-6.871, 2.993, 19.574], [-3.971, 5.062, 19.589], [-0.646, 3.417, 20.643], [-6.452, 5.48, 20.658], [-3.546, 1.384, 20.648], [-2.998, 3.688, 21.119], [-0.114, 5.709, 21.098], [-5.894, 1.636, 21.128], [-1.548, 1.625, 21.782], [-7.352, 3.666, 21.767], [-4.453, 5.744, 21.792], [-7.909, 1.355, 22.212], [-4.983, 3.432, 22.269], [-2.114, 5.494, 22.275], [-2.515, 2.993, 23.314], [-8.33, 5.035, 23.287], [-5.402, 0.959, 23.356], [-0.156, 2.72, 23.752], [-5.957, 4.807, 23.777], [-3.07, 0.702, 23.854]]}, "structure_relaxed_in_r2scan": {"lattice_angstrom": [[0.0, 6.152, 0.0], [-8.716, 0.0, 0.0], [-2.734, 0.942, 42.728]], "species": ["Ni", "Ni", "Ni", "Si", "Si", "Si", "Si", "Si", "Si", "Ni", "Ni", "Ni", "Ni", "Ni", "Ni", "Al", "Sb", "Sb", "Al", "Ga", "Sb", "Ga", "Ga", "Sb", "Al", "Sb", "Sb", "Al", "Sb", "Ga", "Ga", "Sb", "Sb", "Al", "Sb", "Al", "Ga", "Sb", "Ga", "Sb", "Sb", "Al", "Sb", "Al", "Ga", "Sb", "Ga", "Sb", "Sb", "Al", "Sb", "Al", "Ga", "Sb", "Ga", "Sb", "Sb", "Al", "Sb", "Al", "Ga", "Ga", "Sb", "Sb", "Sb", "Ni", "Sb", "Al", "Al", "Ni", "Ni", "Ni", "Ni", "Ni", "Ni", "Si", "Si", "Si", "Si", "Si", "Si", "Ni", "Ni", "Ni", "Ni", "Ni", "Ni", "Si", "Si", "Si", "Si", "Si", "Si", "Ni", "Ni", "Ni", "Ni", "Ni", "Ni", "Si", "Si", "Si", "Si", "Si", "Si", "Ni", "Ni", "Ni", "Ni", "Ni", "Ni", "Si", "Si", "Si", "Si", "Si", "Si", "Ni", "Ni", "Ni"], "cartesian_positions_angstrom": [[-4.7, 5.886, -18.287], [-7.588, 3.865, -18.244], [-1.751, 1.802, -18.217], [-4.127, 2.04, -17.75], [-7.043, 6.111, -17.698], [-1.207, 4.075, -17.643], [-6.595, 2.445, -16.806], [-3.806, 4.531, -16.753], [-0.841, 0.515, -16.514], [-3.131, 0.63, -16.323], [-6.2, 4.66, -16.116], [-0.094, 2.855, -16.048], [-7.492, 0.733, -15.591], [-1.915, 4.684, -15.549], [-4.567, 2.771, -15.57], [-2.126, 2.298, -14.894], [-5.106, 0.411, -14.832], [-8.484, 4.906, -14.303], [-6.671, 2.814, -14.25], [-3.768, 4.2, -13.808], [-2.13, 1.555, -12.191], [-4.256, 6.089, -12.042], [-8.676, 0.025, -11.892], [-6.512, 1.555, -11.86], [-2.189, 3.039, -9.922], [-4.344, 4.626, -9.798], [-0.022, 4.59, -9.782], [-6.528, 3.103, -9.717], [-2.181, 1.559, -7.669], [-4.333, 6.159, -7.62], [-0.025, 6.153, -7.623], [-6.535, 1.506, -7.594], [-4.358, 4.62, -5.448], [-6.537, 3.076, -5.448], [0.0, 4.62, -5.448], [-2.179, 3.076, -5.448], [-4.358, 0.0, -3.269], [-6.537, 1.532, -3.269], [0.0, 0.0, -3.269], [-2.179, 1.532, -3.269], [-4.358, 4.62, -1.09], [-6.537, 3.076, -1.09], [0.0, 4.62, -1.09], [-2.179, 3.076, -1.09], [-4.358, 0.0, 1.09], [-6.537, 1.532, 1.09], [0.0, 0.0, 1.09], [-2.179, 1.532, 1.09], [-4.358, 4.62, 3.269], [-6.537, 3.076, 3.269], [0.0, 4.62, 3.269], [-2.179, 3.076, 3.269], [-4.358, 0.0, 5.448], [-6.537, 1.532, 5.448], [0.0, 0.0, 5.448], [-2.179, 1.532, 5.448], [-4.318, 4.611, 7.567], [-6.521, 3.113, 7.598], [-0.017, 4.596, 7.607], [-2.164, 3.008, 7.703], [-4.379, 0.159, 9.604], [0.004, 6.159, 9.732], [-6.616, 1.628, 9.82], [-2.141, 1.568, 10.021], [-4.565, 4.176, 11.308], [-6.603, 2.854, 11.97], [-8.311, 4.964, 12.088], [-2.428, 2.931, 12.513], [-5.418, 0.884, 12.616], [-3.064, 0.666, 13.122], [-0.131, 2.733, 13.148], [-5.988, 4.828, 13.25], [-4.532, 2.802, 13.715], [-7.51, 0.652, 13.763], [-1.57, 4.843, 13.745], [-1.068, 0.946, 14.177], [-3.911, 5.049, 14.218], [-6.855, 2.894, 14.256], [-3.572, 1.41, 15.203], [-0.676, 3.43, 15.255], [-6.478, 5.513, 15.332], [-3.014, 3.679, 15.76], [-5.917, 1.616, 15.815], [-0.127, 5.735, 15.797], [-1.582, 1.628, 16.409], [-7.377, 3.671, 16.423], [-4.433, 5.768, 16.437], [-7.931, 1.358, 16.927], [-5.002, 3.434, 16.933], [-2.11, 5.47, 16.935], [-2.525, 3.004, 17.955], [-8.337, 5.047, 17.965], [-5.416, 0.956, 17.993], [-0.166, 2.734, 18.443], [-5.972, 4.798, 18.45], [-3.066, 0.698, 18.465], [-7.42, 0.687, 19.131], [-4.512, 2.755, 19.133], [-1.615, 4.786, 19.12], [-1.073, 0.947, 19.603], [-6.873, 2.992, 19.592], [-3.97, 5.055, 19.603], [-0.653, 3.419, 20.647], [-6.459, 5.476, 20.664], [-3.549, 1.378, 20.661], [-3.002, 3.691, 21.138], [-0.128, 5.717, 21.12], [-5.901, 1.636, 21.149], [-1.556, 1.632, 21.809], [-7.364, 3.67, 21.778], [-4.457, 5.736, 21.81], [-7.912, 1.348, 22.252], [-4.983, 3.416, 22.304], [-2.115, 5.487, 22.32], [-2.523, 2.998, 23.34], [-8.329, 5.04, 23.299], [-5.404, 0.949, 23.361], [-0.156, 2.713, 23.781], [-5.956, 4.787, 23.806], [-3.075, 0.679, 23.901]]}}, {"contact_face": "(101)", "contact_strains_percent": [6.2, -0.2], "area_angstrom2": 80.4, "formula": "Al22Ga19Ni50Sb39Si48", "electron_barrier_eV": 0.37, "hole_barrier_eV": 0.48, "interface_energy_J_per_m2": 0.98, "k_mesh": [4, 4, 1], "largest_force_eV_per_angstrom": 0.056, "relaxation_settled": true, "thickest_mixed_layer_angstrom": 0.1, "contact_atoms": 98, "contact_atoms_over_3.6_angstrom_from_the_semiconductors": 65, "structure_from_the_learned_potential": {"lattice_angstrom": [[4.358, 6.152, 0.0], [-8.716, 6.152, 0.0], [2.649, -5.339, 43.133]], "species": ["Ni", "Ni", "Si", "Ni", "Ni", "Ni", "Ni", "Si", "Si", "Si", "Si", "Si", "Si", "Si", "Si", "Ni", "Si", "Si", "Si", "Ni", "Ni", "Ni", "Ni", "Ni", "Al", "Ni", "Al", "Al", "Sb", "Sb", "Al", "Sb", "Sb", "Sb", "Ga", "Ga", "Sb", "Ga", "Al", "Sb", "Sb", "Al", "Al", "Sb", "Sb", "Sb", "Ga", "Sb", "Ga", "Ga", "Sb", "Al", "Sb", "Al", "Sb", "Al", "Ga", "Sb", "Ga", "Sb", "Ga", "Sb", "Sb", "Al", "Sb", "Al", "Sb", "Al", "Ga", "Sb", "Ga", "Sb", "Ga", "Sb", "Sb", "Al", "Sb", "Al", "Sb", "Al", "Ga", "Sb", "Ga", "Sb", "Ga", "Sb", "Sb", "Sb", "Al", "Sb", "Al", "Al", "Ga", "Ga", "Sb", "Ga", "Sb", "Sb", "Sb", "Al", "Sb", "Sb", "Al", "Ga", "Al", "Ni", "Ni", "Ni", "Ni", "Ni", "Ni", "Si", "Si", "Si", "Ni", "Si", "Si", "Si", "Si", "Si", "Si", "Si", "Si", "Ni", "Ni", "Ni", "Ni", "Si", "Ni", "Ni", "Ni", "Ni", "Ni", "Ni", "Ni", "Ni", "Si", "Si", "Si", "Si", "Si", "Si", "Si", "Si", "Si", "Si", "Si", "Si", "Ni", "Ni", "Ni", "Ni", "Ni", "Ni", "Ni", "Ni", "Ni", "Ni", "Ni", "Ni", "Si", "Si", "Si", "Si", "Si", "Si", "Si", "Si", "Si", "Si", "Si", "Si", "Ni", "Ni", "Ni", "Ni", "Ni", "Ni"], "cartesian_positions_angstrom": [[-1.192, 3.366, -18.364], [-7.089, 7.472, -18.334], [1.752, 7.606, -18.35], [-4.188, 5.468, -18.297], [-0.595, 7.4, -18.308], [-3.52, 9.466, -18.264], [2.328, 5.326, -18.269], [-1.145, 9.696, -18.228], [-4.07, 11.749, -18.184], [-2.853, 7.306, -17.499], [-5.816, 9.273, -17.476], [0.055, 5.18, -17.46], [-2.547, 4.537, -16.838], [-5.6, 6.645, -16.706], [0.315, 2.496, -16.683], [-2.0, 2.349, -16.331], [-2.83, 10.41, -16.312], [0.1, 8.3, -16.305], [2.925, 6.334, -16.266], [-4.928, 4.395, -16.135], [-7.84, 6.451, -16.083], [-1.286, 6.437, -16.008], [-4.186, 8.53, -15.934], [1.667, 4.356, -15.919], [-3.533, 6.318, -15.119], [1.148, 6.835, -14.952], [-6.524, 8.276, -14.865], [-1.92, 8.562, -14.697], [-4.72, 10.847, -14.4], [-0.225, 4.848, -14.22], [-2.227, 2.943, -14.101], [-4.429, 4.357, -13.565], [-6.593, 7.734, -12.16], [-2.18, 7.79, -12.044], [-4.32, 12.232, -11.965], [-0.022, 6.22, -11.938], [2.247, 7.612, -11.923], [-4.388, 6.317, -11.79], [2.144, 3.075, -9.895], [-4.355, 10.714, -9.807], [-0.002, 4.639, -9.802], [-2.134, 9.271, -9.825], [-2.162, 3.097, -9.793], [-4.33, 4.663, -9.715], [-6.547, 7.71, -7.676], [-2.162, 7.71, -7.651], [-4.359, 12.305, -7.634], [2.184, 7.693, -7.63], [0.005, 6.16, -7.614], [-4.354, 6.202, -7.568], [-4.358, 4.62, -5.448], [-2.179, 9.228, -5.448], [-4.358, 10.772, -5.448], [2.179, 3.076, -5.448], [0.0, 4.62, -5.448], [-2.179, 3.076, -5.448], [-4.358, 6.152, -3.269], [-2.179, 7.684, -3.269], [4.358, 6.152, -3.269], [-6.537, 7.684, -3.269], [0.0, 6.152, -3.269], [2.179, 7.684, -3.269], [-4.358, 4.62, -1.09], [-2.179, 9.228, -1.09], [-4.358, 10.772, -1.09], [2.179, 3.076, -1.09], [0.0, 4.62, -1.09], [-2.179, 3.076, -1.09], [-4.358, 6.152, 1.09], [-2.179, 7.684, 1.09], [4.358, 6.152, 1.09], [-6.537, 7.684, 1.09], [0.0, 6.152, 1.09], [2.179, 7.684, 1.09], [-4.358, 4.62, 3.269], [-2.179, 9.228, 3.269], [-4.358, 10.772, 3.269], [2.179, 3.076, 3.269], [0.0, 4.62, 3.269], [-2.179, 3.076, 3.269], [-4.358, 6.152, 5.448], [-2.179, 7.684, 5.448], [4.358, 6.152, 5.448], [-6.537, 7.684, 5.448], [0.0, 6.152, 5.448], [2.179, 7.684, 5.448], [-0.012, 4.523, 7.596], [-4.332, 10.772, 7.598], [-2.143, 9.236, 7.604], [-4.356, 4.64, 7.631], [-6.511, 9.231, 7.632], [-2.229, 3.039, 7.669], [-0.015, 0.149, 9.674], [-4.366, 6.273, 9.723], [-2.072, 7.614, 9.717], [-0.017, 5.953, 9.803], [2.074, 7.634, 9.895], [-6.533, 7.827, 9.918], [-4.471, 10.332, 11.366], [-2.116, 9.081, 11.921], [-4.574, 4.982, 12.024], [-0.376, 4.675, 12.283], [-2.209, 2.175, 12.492], [-7.96, 6.414, 12.603], [-6.379, 8.654, 12.662], [-3.411, 6.646, 13.554], [-2.686, 4.256, 13.68], [0.078, 2.4, 13.725], [-5.869, 6.464, 13.806], [0.848, 6.437, 13.881], [-5.056, 10.553, 13.908], [0.158, 8.646, 14.064], [3.089, 6.626, 14.123], [-2.708, 10.668, 14.169], [-2.074, 8.513, 14.14], [-1.395, 6.255, 14.451], [-4.452, 8.367, 14.53], [1.402, 4.225, 14.574], [-4.186, 5.539, 15.306], [-7.045, 7.72, 15.308], [-1.206, 3.597, 15.3], [1.409, 7.288, 15.989], [-4.417, 11.413, 16.018], [-3.492, 3.425, 16.073], [-0.599, 1.399, 16.096], [-6.423, 5.499, 16.133], [0.058, 5.41, 16.119], [-1.477, 9.359, 16.133], [-5.731, 9.514, 16.148], [-2.863, 7.422, 16.174], [-0.399, 7.751, 17.483], [-3.361, 9.85, 17.5], [2.47, 5.726, 17.487], [-4.094, 5.666, 17.552], [-7.026, 7.738, 17.562], [-1.191, 3.613, 17.549], [-1.759, 5.885, 17.601], [-4.679, 7.943, 17.601], [1.139, 3.858, 17.614], [-3.486, 3.438, 18.344], [-6.409, 5.509, 18.382], [-0.598, 1.392, 18.366], [-1.756, 8.974, 18.936], [-4.674, 11.044, 18.98], [1.164, 6.933, 18.968], [-3.489, 6.527, 19.652], [-6.399, 8.585, 19.656], [-0.589, 4.48, 19.644], [-1.156, 6.748, 19.712], [-4.064, 8.797, 19.723], [1.744, 4.704, 19.73], [-4.813, 4.646, 19.807], [-7.731, 6.714, 19.841], [-1.911, 2.606, 19.824], [-2.438, 4.933, 21.12], [-5.339, 6.985, 21.127], [0.454, 2.893, 21.129], [-1.741, 8.995, 21.2], [-4.65, 11.053, 21.24], [1.155, 6.947, 21.219], [-3.768, 3.065, 21.293], [-6.671, 5.112, 21.295], [-0.873, 1.016, 21.301], [-1.141, 6.749, 21.966], [-4.041, 8.815, 21.99], [1.739, 4.721, 21.985], [-3.754, 6.143, 22.594], [-6.681, 8.188, 22.573], [-0.862, 4.108, 22.598], [-1.116, 9.841, 23.307], [-4.052, 11.911, 23.376], [1.753, 7.802, 23.331], [-3.154, 3.923, 23.396], [-6.052, 5.968, 23.4], [-0.273, 1.88, 23.394], [-2.436, 7.952, 23.438], [-5.396, 10.031, 23.445], [0.423, 5.928, 23.468]]}, "structure_relaxed_in_r2scan": {"lattice_angstrom": [[4.358, 6.152, 0.0], [-8.716, 6.152, 0.0], [2.662, -5.342, 43.162]], "species": ["Ni", "Ni", "Si", "Ni", "Ni", "Ni", "Ni", "Si", "Si", "Si", "Si", "Si", "Si", "Si", "Si", "Ni", "Si", "Si", "Si", "Ni", "Ni", "Ni", "Ni", "Ni", "Al", "Ni", "Al", "Al", "Sb", "Sb", "Al", "Sb", "Sb", "Sb", "Ga", "Ga", "Sb", "Ga", "Al", "Sb", "Sb", "Al", "Al", "Sb", "Sb", "Sb", "Ga", "Sb", "Ga", "Ga", "Sb", "Al", "Sb", "Al", "Sb", "Al", "Ga", "Sb", "Ga", "Sb", "Ga", "Sb", "Sb", "Al", "Sb", "Al", "Sb", "Al", "Ga", "Sb", "Ga", "Sb", "Ga", "Sb", "Sb", "Al", "Sb", "Al", "Sb", "Al", "Ga", "Sb", "Ga", "Sb", "Ga", "Sb", "Sb", "Sb", "Al", "Sb", "Al", "Al", "Ga", "Ga", "Sb", "Ga", "Sb", "Sb", "Sb", "Al", "Sb", "Sb", "Al", "Ga", "Al", "Ni", "Ni", "Ni", "Ni", "Ni", "Ni", "Si", "Si", "Si", "Ni", "Si", "Si", "Si", "Si", "Si", "Si", "Si", "Si", "Ni", "Ni", "Ni", "Ni", "Si", "Ni", "Ni", "Ni", "Ni", "Ni", "Ni", "Ni", "Ni", "Si", "Si", "Si", "Si", "Si", "Si", "Si", "Si", "Si", "Si", "Si", "Si", "Ni", "Ni", "Ni", "Ni", "Ni", "Ni", "Ni", "Ni", "Ni", "Ni", "Ni", "Ni", "Si", "Si", "Si", "Si", "Si", "Si", "Si", "Si", "Si", "Si", "Si", "Si", "Ni", "Ni", "Ni", "Ni", "Ni", "Ni"], "cartesian_positions_angstrom": [[-1.19, 3.392, -18.362], [-7.082, 7.479, -18.345], [1.76, 7.633, -18.346], [-4.184, 5.501, -18.298], [-0.596, 7.419, -18.321], [-3.517, 9.49, -18.275], [2.33, 5.334, -18.292], [-1.138, 9.725, -18.232], [-4.067, 11.777, -18.181], [-2.856, 7.348, -17.509], [-5.815, 9.28, -17.48], [0.064, 5.206, -17.454], [-2.548, 4.554, -16.823], [-5.592, 6.668, -16.676], [0.324, 2.493, -16.664], [-1.994, 2.364, -16.327], [-2.812, 10.417, -16.312], [0.103, 8.32, -16.313], [2.916, 6.35, -16.288], [-4.898, 4.422, -16.129], [-7.833, 6.45, -16.066], [-1.3, 6.461, -16.029], [-4.178, 8.548, -15.919], [1.665, 4.36, -15.922], [-3.536, 6.31, -15.116], [1.117, 6.82, -14.989], [-6.533, 8.276, -14.854], [-1.914, 8.559, -14.679], [-4.759, 10.838, -14.41], [-0.272, 4.864, -14.234], [-2.227, 2.892, -14.098], [-4.449, 4.312, -13.565], [-6.596, 7.708, -12.162], [-2.194, 7.755, -12.044], [-4.328, 12.213, -11.944], [-0.012, 6.223, -11.941], [2.255, 7.612, -11.879], [-4.391, 6.291, -11.794], [2.138, 3.054, -9.895], [-4.355, 10.696, -9.792], [0.006, 4.645, -9.804], [-2.14, 9.237, -9.823], [-2.151, 3.089, -9.767], [-4.335, 4.647, -9.725], [-6.546, 7.693, -7.67], [-2.161, 7.69, -7.636], [-4.36, 12.294, -7.635], [2.185, 7.682, -7.609], [0.01, 6.151, -7.616], [-4.353, 6.181, -7.58], [-4.358, 4.62, -5.448], [-2.179, 9.228, -5.448], [-4.358, 10.772, -5.448], [2.179, 3.076, -5.448], [0.0, 4.62, -5.448], [-2.179, 3.076, -5.448], [-4.358, 6.152, -3.269], [-2.179, 7.684, -3.269], [4.358, 6.152, -3.269], [-6.537, 7.684, -3.269], [0.0, 6.152, -3.269], [2.179, 7.684, -3.269], [-4.358, 4.62, -1.09], [-2.179, 9.228, -1.09], [-4.358, 10.772, -1.09], [2.179, 3.076, -1.09], [0.0, 4.62, -1.09], [-2.179, 3.076, -1.09], [-4.358, 6.152, 1.09], [-2.179, 7.684, 1.09], [4.358, 6.152, 1.09], [-6.537, 7.684, 1.09], [0.0, 6.152, 1.09], [2.179, 7.684, 1.09], [-4.358, 4.62, 3.269], [-2.179, 9.228, 3.269], [-4.358, 10.772, 3.269], [2.179, 3.076, 3.269], [0.0, 4.62, 3.269], [-2.179, 3.076, 3.269], [-4.358, 6.152, 5.448], [-2.179, 7.684, 5.448], [4.358, 6.152, 5.448], [-6.537, 7.684, 5.448], [0.0, 6.152, 5.448], [2.179, 7.684, 5.448], [-0.015, 4.525, 7.581], [-4.334, 10.788, 7.596], [-2.145, 9.242, 7.593], [-4.36, 4.658, 7.629], [-6.515, 9.227, 7.645], [-2.239, 3.042, 7.674], [-0.02, 0.142, 9.676], [-4.346, 6.282, 9.729], [-2.067, 7.615, 9.676], [-0.022, 5.942, 9.796], [2.068, 7.626, 9.897], [-6.54, 7.813, 9.919], [-4.525, 10.328, 11.336], [-2.165, 9.064, 11.88], [-4.625, 4.972, 12.018], [-0.404, 4.681, 12.29], [-2.213, 2.164, 12.495], [-7.954, 6.366, 12.607], [-6.371, 8.612, 12.653], [-3.42, 6.625, 13.536], [-2.712, 4.235, 13.685], [0.069, 2.386, 13.709], [-5.886, 6.441, 13.822], [0.843, 6.427, 13.875], [-5.057, 10.545, 13.915], [0.166, 8.633, 14.063], [3.083, 6.613, 14.108], [-2.708, 10.65, 14.186], [-2.06, 8.512, 14.097], [-1.408, 6.257, 14.432], [-4.444, 8.362, 14.48], [1.397, 4.213, 14.54], [-4.189, 5.536, 15.289], [-7.043, 7.74, 15.294], [-1.208, 3.591, 15.288], [1.405, 7.283, 15.992], [-4.414, 11.421, 16.016], [-3.486, 3.42, 16.081], [-0.606, 1.394, 16.091], [-6.425, 5.502, 16.146], [0.06, 5.408, 16.116], [-1.479, 9.345, 16.098], [-5.725, 9.518, 16.142], [-2.876, 7.436, 16.147], [-0.416, 7.757, 17.49], [-3.349, 9.846, 17.501], [2.467, 5.717, 17.49], [-4.089, 5.663, 17.533], [-7.024, 7.739, 17.545], [-1.187, 3.605, 17.541], [-1.765, 5.892, 17.598], [-4.668, 7.946, 17.599], [1.143, 3.856, 17.621], [-3.491, 3.432, 18.346], [-6.414, 5.505, 18.386], [-0.601, 1.383, 18.356], [-1.751, 8.983, 18.949], [-4.66, 11.054, 18.981], [1.163, 6.948, 18.961], [-3.486, 6.534, 19.64], [-6.397, 8.592, 19.64], [-0.588, 4.48, 19.633], [-1.157, 6.746, 19.73], [-4.07, 8.796, 19.734], [1.742, 4.712, 19.747], [-4.805, 4.661, 19.808], [-7.725, 6.731, 19.844], [-1.908, 2.609, 19.824], [-2.43, 4.94, 21.129], [-5.339, 6.99, 21.149], [0.464, 2.91, 21.142], [-1.733, 9.015, 21.205], [-4.64, 11.074, 21.235], [1.171, 6.957, 21.21], [-3.758, 3.075, 21.312], [-6.667, 5.126, 21.32], [-0.859, 1.033, 21.324], [-1.138, 6.762, 21.977], [-4.044, 8.821, 21.997], [1.746, 4.732, 22.0], [-3.733, 6.164, 22.604], [-6.667, 8.211, 22.59], [-0.846, 4.131, 22.617], [-1.105, 9.856, 23.324], [-4.04, 11.926, 23.378], [1.767, 7.814, 23.326], [-3.139, 3.937, 23.416], [-6.042, 5.983, 23.436], [-0.265, 1.893, 23.421], [-2.43, 7.98, 23.453], [-5.378, 10.053, 23.455], [0.434, 5.959, 23.484]]}}], "notes_on_the_results": {"notes": ["the search could add or remove atoms at the chemical potentials given, as if from a reservoir, and the interface energy includes what that gained; had the two crystals been their only source, with pure elements left over or the alloy's proportions shifted, the same cells would give 1.28 J/m², or less if those elements reacted in turn"]}, "run_times": ["structure search with the learned potential PET-MAD, 2 runs (120 to 178 atoms): 1,027 to 1,090 s each on 16 vCPUs (AMD EPYC).", "r²SCAN relaxation in our DFT code, 2 runs (120 to 178 atoms): 120 to 337 s each on 16 vCPUs (AMD EPYC).", "r²SCAN single point in our DFT code (120 atoms): 622 s on 16 vCPUs (AMD EPYC).", "r²SCAN single point in our DFT code (178 atoms): 272 s on 60 vCPUs (Intel Xeon)."]}